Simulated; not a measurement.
{"formula": "GdNi2O4", "space_group": "C2/c", "property": "electric field gradients and quadrupole couplings", "method": {"name": "r²SCAN+U (U = 2.4 eV on Ni)", "program": "our DFT code", "known_error": "In our tests on 74 crystals, none a known magnet or with a U, 83 quadrupole couplings lay typically 10% from the measured ones, but small ones can be far off, and in four salts with nearly degenerate d orbitals Fe's Mössbauer splittings were mostly 1.6 to 3 times too large."}, "notes": ["The gradients are for atoms at rest. Vzz is the tensor's principal value of largest size. A coupling is the size of eQVzz/h, for the isotope's tabulated quadrupole moment Q (Stone, IAEA, INDC(NDS)-0833, 2021). A site's number counts its element's sites in the structure's order.", "Spin–orbit coupling is left out, which can move the gradients at and beside Gd. In our tests it moved some heavy elements' by next to nothing, and Bi's in Bi₂Se₃ by over half.", "The gradient at Gd is less sure than the known error says: in our tests on three metals, Gd's was 0.4 to 1.6 times the measured one.", "The gradients are those of the magnetic state, whose order, uneven filling of the orbitals or slight distortion can give a site a gradient or an asymmetry that the structure's symmetry forbids. Where it makes a site's atoms differ, the largest is given. An NQR line leaves out the hyperfine field of that order, which would split it.", "The remaining notes are on the crystal's structure and ground state.", "In our tests on oxides, the gap in r²SCAN with a U missed measured ones by 0.5 eV on average, and was about as often too wide as too narrow.", "r²SCAN+U can choose the wrong magnetic order, or give one to a crystal that really has none.", "With a U, an order of the d orbitals can distort a crystal far more than it really does."], "caution": "Some of these results are doubtful; see the notes after them.", "structure": {"cell": {"a": 7.392, "b": 9.71, "c": 5.692, "beta": 130.28}, "sites": [["Gd", "4e", 0, 0.372, 0.25], ["Ni", "4a", 0, 0, 0], ["Ni", "4c", 0.25, 0.25, 0], ["O", "8f", 0.109, 0.1813, 0.5893], ["O", "8f", 0.2043, 0.4356, 0.7901]], "relaxed_in": "r²SCAN+U (U = 2.4 eV on Ni)", "starting_structure": "a guess, made by putting other elements into another crystal's structure, and relaxing or resizing it with learned potentials"}, "values": {"sites": {"Gd": {"Vzz_1e21_V_per_m2": -13.5, "asymmetry": 0.5, "isotope": "155Gd", "quadrupole_coupling_size_MHz": 415, "highest_NQR_line_MHz": 216}, "Ni1": {"Vzz_1e21_V_per_m2": -13.7, "asymmetry": 0.42, "isotope": "61Ni", "quadrupole_coupling_size_MHz": 53.5, "highest_NQR_line_MHz": 27.6}, "Ni2": {"Vzz_1e21_V_per_m2": 14.3, "asymmetry": 0.61, "isotope": "61Ni", "quadrupole_coupling_size_MHz": 56.1, "highest_NQR_line_MHz": 29.7}, "O1": {"Vzz_1e21_V_per_m2": 6.55, "asymmetry": 0.39, "Vzz_axis": "at 13° to its shortest bond (to Ni)", "isotope": "17O", "quadrupole_coupling_size_MHz": 4.06, "highest_NQR_line_MHz": 1.18}, "O2": {"Vzz_1e21_V_per_m2": -6.33, "asymmetry": 0.86, "Vzz_axis": "at 85° to its shortest bond (to Ni)", "isotope": "17O", "quadrupole_coupling_size_MHz": 3.92, "highest_NQR_line_MHz": 1.06}}}, "ground_state": {"method": "r²SCAN+U", "program": "our DFT code", "energy_above_hull_meV_per_atom": 118, "magnetic_order": "antiferromagnetic"}, "notes_on_the_results": {"notes": ["By Löwdin's projections, O1's p orbital along the axis of Vzz holds 1.58 electrons, and the two across it 1.75 each on average; O2's p orbital along the axis of Vzz holds 1.75 electrons, and the two across it 1.64 each on average. These counts move charge from anions to cations, so they compare only between sites with like neighbours, and to about 0.03 electron. In our tests an imbalance of under 0.2 electron followed the gradient poorly.", "The gradient at Ni1 and Ni2 is less sure than the known error says. In our repeats of gradients over 0.3 × 10²¹ V/m² that passed our other checks, our DFT code's and VASP's sizes differed by over a quarter at 17 of 48 sites of Ni and 12 of 44 of Ir, against 4% of all others.", "Where the asymmetry is near 1, Vzz's sign and axis say little.", "The remaining notes are on the crystal's structure and ground state.", "The crystal's relaxation began in space group I4_1/a with 14 atoms in the primitive cell, and didn't keep that symmetry.", "The electrons with a U may settle in several states, and this is the lowest that a search found in this cell."]}, "run_times": {"this_property": ["Our DFT code, r²SCAN+U single point with electric field gradients (14 atoms, 288 k-points, spin-polarised): 1.7 min on 16 vCPUs (AMD EPYC).", "Our DFT code, r²SCAN+U single point (14 atoms, 288 k-points, spin-polarised): 2.1 min on 16 vCPUs (AMD EPYC).", "Together these used 61 vCPU-minutes."]}}